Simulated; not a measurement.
{"formula": "RbCO2N5", "space_group": "Cc", "property": "second-order optical susceptibility", "method": {"name": "r²SCAN perturbation theory to third order, for the electrons at low frequency with the ions held", "program": "The DFT code, with our own scripts for the figures over directions", "known_error": "In our tests on 17 crystals with gaps over 1.5 eV in r²SCAN, a main entry was typically 15% from the one measured with infrared light and at worst 3 times it, in NaNO₂, and small entries were far rougher."}, "notes": ["The response has local fields but no excitons, and keeps r²SCAN's own gap, which is about 3.2 eV on its k-mesh, though a mesh can miss the band edges.", "d is half of χ⁽²⁾, in Voigt's notation with x along a, y along b and z normal to both. Symmetry, and Kleinman's at low frequency, gives the entries that aren't listed, and all change sign in the inverted crystal.", "A powder's d is Kurtz and Perry's root mean square over orientations, which ignores phase matching. The largest d is a size, without its sign.", "Miller's ratio is the powder's d over the cube of the mean linear susceptibility.", "The remaining notes are on the crystal's structure and ground state.", "The gap in r²SCAN is typically 20 to 30% too narrow, by our tests."], "structure": {"cell": {"a": 12.038, "b": 5.159, "c": 8.805, "beta": 93.95}, "sites": [["Rb", "4a", 0, 0.0562, 0], ["C", "4a", 0.2489, 0.263, 0.7807], ["O", "4a", 0.2253, 0.0967, 0.4252], ["O", "4a", 0.3926, 0.0491, 0.9061], ["N", "4a", 0.1396, 0.4981, 0.1514], ["N", "4a", 0.1413, 0.2935, 0.7396], ["N", "4a", 0.2429, 0.4096, 0.1416], ["N", "4a", 0.2911, 0.0585, 0.8769], ["N", "4a", 0.314, 0.4417, 0.7235]], "relaxed_in": "r²SCAN", "starting_structure": "a measured one from the Crystallography Open Database"}, "values": {"powder_d_pm_per_V": 1.72, "largest_d_with_pump_and_harmonic_polarised_alike_pm_per_V": 2.75, "light_polarised_for_that_d": "at θ = 54° from z and φ = 68° from x", "d_pm_per_V": {"d11": 1.93, "d32": -1.71, "d12": -1.25, "d13": -1.22, "d33": -0.73, "d31": 0.37}, "refractive_indices_for_light_polarised": {"at θ = 28° from z and φ = 180° from x": 1.491, "along b": 1.571, "at θ = 62° from z and φ = 0° from x": 1.599}, "miller_ratio_pm_per_V": 0.608}, "ground_state": {"method": "r²SCAN", "program": "dft", "energy_above_hull_meV_per_atom": 626, "magnetic_order": "none"}, "run_times": {"this_property": ["r²SCAN DFPT Raman tensors and χ⁽²⁾ with their ground state (18 atoms, 18 k-points, 48-point k-mesh for the density and further k-points of its own for the field's response): 63 s on 16 vCPUs (AMD EPYC)."]}}